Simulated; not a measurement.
{"formula": "Rb2Ag2MgBr6", "space_group": "C2/m", "property": "spin–orbit splittings at the band edges", "method": {"name": "r²SCAN with spin–orbit coupling", "program": "dft", "known_error": "In our tests on 11 semiconductors with no atom heavier than tellurium, r²SCAN's split-off energies were typically 5% under the measured ones (in Carrier and Wei, arXiv:cond-mat/0403409), while its gaps are usually too narrow, and its spin splittings have had only one test against measurement (Sakano et al., arXiv:1205.3005)."}, "notes": ["The bands, and so the gap, were made self-consistent with spin–orbit coupling, with no atom moved.", "The crystal has an inversion, which with time reversal keeps every level twofold, so no band's spins are split.", "The remaining notes are on the crystal's structure and ground state.", "r²SCAN+rVV10 puts Cu's and Ag's filled d levels too high, so such a compound's gap is typically 1 to 2 eV too narrow, and can close."], "values": {"r²SCAN_gap_without_the_coupling_eV": 2.58, "r²SCAN_gap_with_the_coupling_eV": 2.56, "valence_top_at": "Γ", "conduction_bottom_at": "Γ", "valence_spin_splitting_meV": 0, "valence_spin_splitting_coefficient_α_eV_Å": 0, "conduction_spin_splitting_meV": 0, "conduction_spin_splitting_coefficient_α_eV_Å": 0}, "structure": {"cell": {"a": 14.465, "b": 7.486, "c": 7.367, "beta": 120.96}, "sites": [["Rb", "4i", 0.2486, 0, 0.7004], ["Ag", "4i", 0.4187, 0, 0.2851], ["Mg", "2a", 0, 0, 0], ["Br", "4i", 0.2143, 0, 0.1286], ["Br", "8j", 0.0485, 0.245, 0.2952]], "relaxed_in": "r²SCAN+rVV10", "starting_structure": "a calculated one from the Alexandria database"}, "ground_state": {"method": "r²SCAN+rVV10", "program": "dft", "energy_above_hull_meV_per_atom": 69, "magnetic_order": "none"}, "notes_on_the_results": {"notes": ["Without the coupling, neither edge is a threefold level that lies clear of the other bands, so no split-off energy is given."]}, "run_times": {"this_property": ["r²SCAN single point, 2 runs (11 atoms): 8 s (3×3×3 k-mesh) and 18 s (120 k-points) on 4 vCPUs (Intel Xeon).", "r²SCAN single point with band energies (11 atoms, 3×3×3 k-mesh, bands at 65 k-points): 7 s on 16 vCPUs (Intel Xeon).", "r²SCAN single point with band energies (11 atoms, 3×3×3 k-mesh, bands at 5 k-points): 11 s on 4 vCPUs (Intel Xeon).", "r²SCAN+SOC single point with band energies (11 atoms, 3×3×3 k-mesh, with a search for the band edges over many further k-points): 15 s on 16 vCPUs (Intel Xeon).", "Together these used 8.3 vCPU-minutes."]}}